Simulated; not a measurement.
{"series": "A molecule breaks one of a surface atom's bonds (the proton's relay: none; the surface: α-cristobalite SiO₂(101) with 4.9 single silanols per nm²; the site: 1; the bond: to OH; the atom's end groups: (OH); the atom's bonds to the solid: 3; the reacting element: Zr)", "what_changes": "the etchant", "about": "These values are gathered from the members' own records, and the series may have further members that aren't given here. A pair of members is compared in the methods that have both. The methods disagree on it if two put it in opposite orders, each by more than any stated margin, and it's otherwise too close to tell if one is within that margin. Signs are counted likewise. A percentage is null where the mean size is within the margin. Agreement between methods doesn't show that they're right.", "quantities": [{"quantity": "the adsorption energy, in eV", "methods_and_checks": ["Plane-wave PAW DFT on slabs in VASP 6.6.1, with no zero-point terms. A learned potential proposed the structures, r²SCAN+rVV10 converged them, and any other method is a single point on those. Where 17 saddles from the same search were set against experiments, mostly for small molecules on silicon and metals, r²SCAN+rVV10's energy from the gas was off by 0.38 eV on average (70% of their mean size), and too low in 16. Against seven measured activation energies of eliminations from silanes, halodisilanes and germanes in the gas, r²SCAN+rVV10 with zero-point terms was off by 0.18 eV on average (8%), and missed our mark on the changes between like reactions (0.28 eV off, or about 100% of their mean size). On those molecules ωB97M-V (7%) and CCSD(T) (5%) met our marks. The highest step of one atom's removal didn't predict the measured activation energies of eight whole etches of Si and SiO₂, and missed our mark. Three of those, all by halogens or their atoms, had a stage for which no path to a stable product was found, and the other five were off by 0.8 eV on average (about 80%). These checks, and any counts of repeated searches, are from calculations in our DFT code, another code. The quickest 26 of 28 steps that were searched afresh in both codes had the same sort of outcome, though in one a search found only a part of the path. Their r²SCAN+rVV10 barriers and other energies differed by a mean 0.018 eV (under 2%), and by at most 0.05 eV but for two reaction energies (0.13 and 0.28 eV), whose searches probably found different products. The other 2 weren't compared. RPBE has no dispersion term, so can put a state that dispersion binds, as it does a large adsorbed molecule, far too high. The methods' agreement is therefore also counted without it. A value “on a cluster” is a hybrid's on the slab, corrected to the named method on a cluster that is cut from it, and so isn't independent of that hybrid's."], "members": [{"member": "HCl", "note": "Its own record lists a doubt. Its path starts with one bond already parted, for which no saddle was located.", "r²SCAN+rVV10": -0.52, "CCSD(T) on a cluster": -0.53, "HSE06-D3(BJ)": -0.54, "rev-vdW-DF2": -0.49, "RPBE": -0.21, "ωB97M-V on a cluster": -0.53}, {"member": "HF", "note": "Its own record lists a doubt. Its path starts with one bond already parted, for which no saddle was located.", "r²SCAN+rVV10": -0.72, "CCSD(T) on a cluster": -0.61, "HSE06-D3(BJ)": -0.69, "rev-vdW-DF2": -0.65, "RPBE": -0.51, "ωB97M-V on a cluster": -0.64}], "agreement": {"margin": 0.03, "all methods but CCSD(T) on a cluster and RPBE and ωB97M-V on a cluster": {"on_each_member's_sign": {"agree": 2, "disagree": 0}, "on_each_pair's_order": {"agree": 1, "disagree": 0}}, "all methods": {"on_each_member's_sign": {"agree": 2, "disagree": 0}, "on_each_pair's_order": {"agree": 1, "disagree": 0}}, "HSE06-D3(BJ) against r²SCAN+rVV10": {"on_each_member's_sign": {"agree": 2, "disagree": 0}, "on_each_pair's_order": {"agree": 1, "disagree": 0}, "mean_difference": 0.005, "mean_absolute_difference_as_percent_of_the_mean_size": 4.0, "mean_absolute_difference_in_changes_between_members_as_percent_of_their_mean_size": 25.0}, "rev-vdW-DF2 against r²SCAN+rVV10": {"on_each_member's_sign": {"agree": 2, "disagree": 0}, "on_each_pair's_order": {"agree": 1, "disagree": 0}, "mean_difference": 0.05, "mean_absolute_difference_as_percent_of_the_mean_size": 8.1, "mean_absolute_difference_in_changes_between_members_as_percent_of_their_mean_size": 20.0}, "CCSD(T) on a cluster against r²SCAN+rVV10": {"on_each_member's_sign": {"agree": 2, "disagree": 0}, "on_each_pair's_order": {"agree": 1, "disagree": 0}, "mean_difference": 0.05, "mean_absolute_difference_as_percent_of_the_mean_size": 9.7, "mean_absolute_difference_in_changes_between_members_as_percent_of_their_mean_size": 60.0}, "RPBE against r²SCAN+rVV10": {"on_each_member's_sign": {"agree": 2, "disagree": 0}, "on_each_pair's_order": {"agree": 1, "disagree": 0}, "mean_difference": 0.26, "mean_absolute_difference_as_percent_of_the_mean_size": 41.9, "mean_absolute_difference_in_changes_between_members_as_percent_of_their_mean_size": 50.0}, "ωB97M-V on a cluster against r²SCAN+rVV10": {"on_each_member's_sign": {"agree": 2, "disagree": 0}, "on_each_pair's_order": {"agree": 1, "disagree": 0}, "mean_difference": 0.035, "mean_absolute_difference_as_percent_of_the_mean_size": 7.3, "mean_absolute_difference_in_changes_between_members_as_percent_of_their_mean_size": 45.0}}}, {"quantity": "the reaction energy, in eV", "methods_and_checks": ["Plane-wave PAW DFT on slabs in VASP 6.6.1, with no zero-point terms. A learned potential proposed the structures, r²SCAN+rVV10 converged them, and any other method is a single point on those. Where 17 saddles from the same search were set against experiments, mostly for small molecules on silicon and metals, r²SCAN+rVV10's energy from the gas was off by 0.38 eV on average (70% of their mean size), and too low in 16. Against seven measured activation energies of eliminations from silanes, halodisilanes and germanes in the gas, r²SCAN+rVV10 with zero-point terms was off by 0.18 eV on average (8%), and missed our mark on the changes between like reactions (0.28 eV off, or about 100% of their mean size). On those molecules ωB97M-V (7%) and CCSD(T) (5%) met our marks. The highest step of one atom's removal didn't predict the measured activation energies of eight whole etches of Si and SiO₂, and missed our mark. Three of those, all by halogens or their atoms, had a stage for which no path to a stable product was found, and the other five were off by 0.8 eV on average (about 80%). These checks, and any counts of repeated searches, are from calculations in our DFT code, another code. The quickest 26 of 28 steps that were searched afresh in both codes had the same sort of outcome, though in one a search found only a part of the path. Their r²SCAN+rVV10 barriers and other energies differed by a mean 0.018 eV (under 2%), and by at most 0.05 eV but for two reaction energies (0.13 and 0.28 eV), whose searches probably found different products. The other 2 weren't compared. RPBE has no dispersion term, so can put a state that dispersion binds, as it does a large adsorbed molecule, far too high. The methods' agreement is therefore also counted without it. A value “on a cluster” is a hybrid's on the slab, corrected to the named method on a cluster that is cut from it, and so isn't independent of that hybrid's."], "members": [{"member": "HCl", "note": "Its own record lists a doubt.", "r²SCAN+rVV10": -0.39, "CCSD(T) on a cluster": -0.42, "HSE06-D3(BJ)": -0.47, "rev-vdW-DF2": -0.35, "RPBE": -0.45, "ωB97M-V on a cluster": -0.41}, {"member": "HF", "note": "Its own record lists a doubt.", "r²SCAN+rVV10": -0.51, "CCSD(T) on a cluster": -0.49, "HSE06-D3(BJ)": -0.52, "rev-vdW-DF2": -0.5, "RPBE": -0.69, "ωB97M-V on a cluster": -0.53}], "agreement": {"margin": 0.03, "all methods but CCSD(T) on a cluster and RPBE and ωB97M-V on a cluster": {"on_each_member's_sign": {"agree": 2, "disagree": 0}, "on_each_pair's_order": {"agree": 1, "disagree": 0}}, "all methods": {"on_each_member's_sign": {"agree": 2, "disagree": 0}, "on_each_pair's_order": {"agree": 1, "disagree": 0}}, "HSE06-D3(BJ) against r²SCAN+rVV10": {"on_each_member's_sign": {"agree": 2, "disagree": 0}, "on_each_pair's_order": {"agree": 1, "disagree": 0}, "mean_difference": -0.045, "mean_absolute_difference_as_percent_of_the_mean_size": 10.0, "mean_absolute_difference_in_changes_between_members_as_percent_of_their_mean_size": 58.3}, "rev-vdW-DF2 against r²SCAN+rVV10": {"on_each_member's_sign": {"agree": 2, "disagree": 0}, "on_each_pair's_order": {"agree": 1, "disagree": 0}, "mean_difference": 0.025, "mean_absolute_difference_as_percent_of_the_mean_size": 5.6, "mean_absolute_difference_in_changes_between_members_as_percent_of_their_mean_size": 25.0}, "CCSD(T) on a cluster against r²SCAN+rVV10": {"on_each_member's_sign": {"agree": 2, "disagree": 0}, "on_each_pair's_order": {"agree": 1, "disagree": 0}, "mean_difference": -0.005, "mean_absolute_difference_as_percent_of_the_mean_size": 5.6, "mean_absolute_difference_in_changes_between_members_as_percent_of_their_mean_size": 41.7}, "RPBE against r²SCAN+rVV10": {"on_each_member's_sign": {"agree": 2, "disagree": 0}, "on_each_pair's_order": {"agree": 1, "disagree": 0}, "mean_difference": -0.12, "mean_absolute_difference_as_percent_of_the_mean_size": 26.7, "mean_absolute_difference_in_changes_between_members_as_percent_of_their_mean_size": 100.0}, "ωB97M-V on a cluster against r²SCAN+rVV10": {"on_each_member's_sign": {"agree": 2, "disagree": 0}, "on_each_pair's_order": {"agree": 1, "disagree": 0}, "mean_difference": -0.02, "mean_absolute_difference_as_percent_of_the_mean_size": 4.4, "mean_absolute_difference_in_changes_between_members_as_percent_of_their_mean_size": 0.0}}}]}